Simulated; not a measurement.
{"formula": "Ag3InF7", "space_group": "Cm", "property": "lattice thermal conductivity", "of": {"temperature_K": 300}, "method": {"name": "harmonic phonons by finite displacements in r²SCAN", "program": "Our DFT code for the forces and phonopy 4.13 for the interpolation, with our own scripts for the force constants and sums", "known_error": "In our tests of r²SCAN, 11 of 136 crystals with a measured structure had an imaginary mode, and in 7 crystals whose lowest mode was at 20i to 73i cm⁻¹, VASP's lay within 9 cm⁻¹ of it."}, "notes": ["The electrons are smeared by 0.15 eV, which weakens any anomaly that comes from the Fermi surface.", "The k-points can move a metal's low modes far: in our tests a denser mesh raised one by half in one metal, and made a large imaginary one real in another.", "The spectrum is that of this magnetic state, and weak moments that the real metal lacks could hide an instability.", "Wavevectors q are in the reciprocal axes of the conventional cell. After ≡ comes the shortest equivalent one.", "The remaining notes are on the crystal's structure and ground state.", "Without a U, r²SCAN can turn an insulating oxide or halide with moments into a metal.", "r²SCAN can give a metal moments that are too large, or that the real one lacks, and can choose the wrong order."], "caution": "The crystal's structure or ground state is in some doubt; see the notes after the results.", "structure": {"cell": {"a": 7.935, "b": 7.602, "c": 6.657, "beta": 128.29}, "sites": [["Ag", "2a", 0, 0, 0], ["Ag", "4b", 0.0247, 0.2443, 0.5228], ["In", "2a", 0.5081, 0, 0.0496], ["F", "2a", 0.1606, 0, 0.7946], ["F", "2a", 0.4151, 0, 0.315], ["F", "2a", 0.8271, 0, 0.1811], ["F", "4b", 0.1203, 0.2656, 0.2679], ["F", "4b", 0.4384, 0.1955, 0.7798]], "relaxed_in": "r²SCAN", "starting_structure": "a calculated one from the Alexandria database"}, "values": {"conductivity_W_per_m_K": null}, "ground_state": {"method": "r²SCAN", "program": "our DFT code", "energy_above_hull_meV_per_atom": 37, "magnetic_order": "ferromagnetic", "kind_of_order_is_decided_in_this_method": false}, "notes_on_the_results": {"notes": ["No conductivity was calculated, since the Boltzmann equation needs every phonon to be real.", "There are imaginary modes at 1 of the 6 wavevectors that were calculated. The lowest calculated mode is 13i cm⁻¹ at the zone-boundary point q = (1, 0, 0) ≡ (0, 1, 0). It has 45% of its kinetic energy on Ag, 45% on F and 10% on In. F moves furthest. So in r²SCAN the crystal would distort at 0 K, but that functional can invent such a mode in a magnetic metal. In our test it gave a stable ferromagnet (hcp Co) a mode of about 250i cm⁻¹ in two codes, where PBEsol has a real one at 266 cm⁻¹.", "The remaining notes are on the crystal's structure and ground state.", "The magnetic order is undecided, since the lowest states are too close to rank with confidence.", "The ground state's Fermi level lies about 0.3 eV below a gap of about 1.4 eV, with 1 hole between them for every 11 atoms."]}, "run_times": {"this_property": ["Our DFT code, r²SCAN single point, 286 runs (spin-polarised): from 30 s (11 atoms, 480 k-points) to 4.3 min (22 atoms, 480 k-points) on 16 vCPUs, summing to 9.0 h.", "phonopy, phonon spectrum and thermal properties from given force constants (11 atoms): 4 s on 4 vCPUs (Intel Xeon).", "phonopy, phonon density of states from given force constants (11 atoms): 3 s on 4 vCPUs (Intel Xeon).", "Together these used 144 vCPU-hours."]}}